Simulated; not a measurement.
{"formula": "BAsO3", "space_group": "P-1", "property": "band gap under pressure", "method": {"name": "r²SCAN+rVV10, from cells of slightly less and more volume with the shape and atoms relaxed, at 0 K", "program": "dft", "known_error": "In our tests of r²SCAN on nine mostly stiff crystals without moments, the gap's dE/d ln V was on average 1.0 eV from the measured one and its dE/dP 7 meV per GPa, though a soft crystal's error per GPa can be many times that."}, "notes": ["Its molecules, chains or layers are only weakly bound to one another, so the modulus, and any slope per GPa, is rough.", "The remaining notes are on the crystal's structure and ground state.", "The gap in r²SCAN+rVV10 is typically 20 to 30% too narrow, by our tests."], "caution": "Some of these results are doubtful; see the notes after them.", "values": {"gap_slope_with_pressure_meV_per_GPa": -89.8, "gap_slope_with_log_volume_eV": 2.07, "least_direct_gap_slope_with_log_volume_eV": null, "hydrostatic_bulk_modulus_GPa": 23.0}, "structure": {"cell": {"a": 4.592, "b": 4.781, "c": 5.868, "alpha": 82.52, "beta": 75.18, "gamma": 87.81}, "sites": [["B", "2i", 0.2062, 0.0171, 0.2176], ["As", "2i", 0.2925, 0.3212, 0.7677], ["O", "2i", 0.0134, 0.7991, 0.3297], ["O", "2i", 0.1164, 0.2457, 0.0822], ["O", "2i", 0.497, 0.0069, 0.2392]], "relaxed_in": "r²SCAN+rVV10", "starting_structure": "a calculated one from the Alexandria database"}, "ground_state": {"method": "r²SCAN+rVV10", "program": "dft", "energy_above_hull_meV_per_atom": 59, "band_gap_eV": 4.61, "magnetic_order": "none"}, "notes_on_the_results": {"notes": ["With 2% less and more volume (steps of 0.02 in ln V), and the shape and atoms relaxed, the pressure changes by +0.50 and −0.42 GPa, which is a bulk modulus of 23.0 GPa. Each 1% of volume changes a by 0.12%, b by 0.42% and c by 0.45%, and the angles too.", "The r²SCAN+rVV10 gap changes by −42 meV when squeezed and by +40 meV when stretched, so dE/d ln V is 2.07 eV and dE/dP is −89.8 meV per GPa.", "The least direct gap changes by −42 meV when squeezed and by +21 meV when stretched. Those make no single slope. The squeezed side alone gives a dE/d ln V of 2.12 eV and the stretched side 1.07, and neither counts as a result.", "The remaining notes are on the crystal's structure and ground state.", "Another structure of this formula, one from OQMD in space group P2_1/c, whose strongest bonds, judged by their lengths, form layers, lies 15 meV per atom below the crystal."]}, "run_times": {"this_property": ["r²SCAN+rVV10 relaxation in a fixed cell, 9 runs (10 atoms, 320 k-points): from 5 s (1 step) to 30 s (7 steps) on 16 vCPUs, summing to 2.8 min.", "r²SCAN+rVV10 single point with band energies, 3 runs (10 atoms, 75 k-points, bands at 115 k-points): 3 s each on 16 vCPUs (AMD EPYC), summing to 9 s.", "Together these used 47 vCPU-minutes."]}}